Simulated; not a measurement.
{"formula": "W5CrIr6", "space_group": "Immm", "property": "Mössbauer parameters", "of": {"nucleus": "193Ir"}, "method": {"name": "r²SCAN", "program": "dft", "known_error": "These runs use the DFT code's usual PAW data, as the ground state did."}, "notes": ["The hyperfine field rests on the calculated magnetic order, leaves out its orbital and dipolar parts, which can be as large, and isn't given as a value. It has hardly been tested at this nucleus, and may be several times off.", "Spin–orbit coupling is left out, which can move the gradients at and beside W and Ir. In our tests it moved some heavy elements' by next to nothing, and Bi's in Bi₂Se₃ by over half.", "The gradients are those of the magnetic state, whose order, uneven filling of the orbitals or slight distortion can give a site a gradient or an asymmetry that the structure's symmetry forbids.", "Where the asymmetry is near 1, the signs and Vzz's axis say little.", "A range runs over a site's atoms, which the magnetic state makes differ.", "The remaining notes are on the crystal's structure and ground state.", "r²SCAN puts the magnetic metals Cr, Fe and Co too low in energy beside many of their compounds, so one that has been made can seem unstable, most of all where that element is among its competing phases.", "r²SCAN can give a metal moments that are too large, or that the real one lacks, and can choose the wrong order."], "caution": "Some of these results are doubtful; see the notes after them.", "structure": {"cell": {"a": 3.898, "b": 7.741, "c": 11.661}, "sites": [["W", "2a", 0, 0, 0], ["W", "4i", 0, 0, 0.3336], ["W", "4j", 0.5, 0, 0.1674], ["Cr", "2d", 0.5, 0, 0.5], ["Ir", "4h", 0, 0.2474, 0.5], ["Ir", "8l", 0, 0.2512, 0.1661]], "relaxed_in": "r²SCAN", "starting_structure": "a calculated one from the Alexandria database"}, "values": {"sites": {"Ir1": {"isomer_shift_mm_per_s": 0.84, "quadrupole_splitting_mm_per_s": 0.29, "Vzz_1e21_V_per_m2": 1.67, "asymmetry": 0.93, "Vzz_axis": "along a", "contact_hyperfine_field_T": null}, "Ir2": {"isomer_shift_mm_per_s": 0.85, "quadrupole_splitting_mm_per_s": {"from": -0.64, "to": -0.61}, "Vzz_1e21_V_per_m2": {"from": -3.99, "to": -3.76}, "asymmetry": {"from": 0.48, "to": 0.54}, "contact_hyperfine_field_T": null}}, "mean_isomer_shift_mm_per_s": 0.84}, "ground_state": {"method": "r²SCAN", "program": "dft", "energy_above_hull_meV_per_atom": 32, "magnetic_order": "antiferromagnetic"}, "notes_on_the_results": {"notes": ["The parameters are for atoms at rest. Velocities are for the γ ray of 73 keV. The splitting has the sign of eQVzz, for the ground level's tabulated quadrupole moment Q of +751 mb (Stone, IAEA, INDC(NDS)-0833, 2021). A site's number counts its element's sites in the structure's order.", "At Ir1, a coarser mesh of k-points changes the quadrupole splitting by 0.05 mm/s.", "At Ir1 the calculation gives a contact hyperfine field of size 17.9 T.", "At Ir2, a coarser mesh of k-points changes the quadrupole splitting by 0.05 mm/s.", "At Ir2 the calculation gives a contact hyperfine field of size 8.1 to 10.4 T.", "By Löwdin's projections in the DFT code, Ir1's d orbitals hold 7.88 electrons, and dxy + dx²−y² − (dxz + dyz)/2 − dz² is −0.02, with z along the axis of Vzz; Ir2's d orbitals hold 7.88 electrons, and dxy + dx²−y² − (dxz + dyz)/2 − dz² is +0.02, with z along the axis of Vzz. These counts move charge from anions to cations, so they compare only between sites with like neighbours, and to about 0.03 electron. A positive imbalance makes Vzz more positive, but uneven p orbitals, which aren't counted, often outweigh it.", "The isomer shift is against Ir metal, from the density at the nucleus by a straight line that is fitted to the measured shifts of 7 sites. So few sites make the known error itself unsure, and five of them are complex ions, which we calculated in salts of our own choice."]}, "run_times": {"this_property": ["r²SCAN single point with electric field gradients (24 atoms, 540 k-points, spin-polarised): 7.6 min on 16 vCPUs (Intel Xeon).", "r²SCAN single point with electric field gradients on a coarser k-mesh as a check (24 atoms, 320 k-points, spin-polarised): 6.3 min on 16 vCPUs (Intel Xeon).", "r²SCAN single point (24 atoms, 320 k-points, spin-polarised): 1.7 min on 16 vCPUs (AMD EPYC).", "Together these used 4.2 vCPU-hours."]}}